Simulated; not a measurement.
{"formula": "Nb2Ru3Si2", "space_group": "R3m", "property": "Seebeck coefficient against doping and temperature", "of": {"carriers": "electrons"}, "method": {"name": "Boltzmann equation at a constant relaxation time, on HSE06's bands with spin–orbit coupling, as our own script fitted them to its levels and r²SCAN's", "program": "The DFT code and BoltzTraP2 26.3.1", "known_error": "In our tests on 16 doped crystals with gaps under 1 eV in r²SCAN, it missed 66 measured coefficients by 20 μV/K in the median, and nine in ten by under 70."}, "notes": ["BoltzTraP2 interpolated the bands from 266 k-points that symmetry leaves distinct, and misses further points near the edges by about 2 meV.", "In an intermetallic compound of a transition metal, HSE06 can make the gap far too wide.", "Each mass is that of one parabolic band with as many electrons and the same conductivity or Seebeck coefficient. Those are of the electrons alone, and count the undoped crystal's own among them.", "The values without an axis are for grains of all orientations side by side.", "While one sign of carrier conducts, the coefficient depends on how the relaxation time changes with energy, and not on its length. The second set of values has scattering in proportion to the density of states, which in doped crystals missed measurements by more, nearly always falling short, and sometimes had the wrong sign.", "The highest power factor is sought among the dopings of 10¹⁷ to 10²¹ per cm³ that give the coefficient the carriers' own sign, and leave the Fermi level within 0.5 eV of the gap.", "Doping only moves the Fermi level in the static crystal's bands, which is crude at 10²¹ per cm³. Phonon drag and polarons are left out, and whether the crystal can be so doped or so heated isn't calculated.", "The remaining notes are on the crystal's structure and ground state.", "In an intermetallic compound, boride, carbide or silicide of a transition metal, the gap in r²SCAN can be too wide as well as too narrow."], "values": {"net_doping_per_cm3": [1e+18, 1e+19, 1e+20, 1e+21], "seebeck_coefficient_microvolt_per_K": {"300 K": [-434, -242, -87, -22], "600 K": [-516, -331, -150, -42], "900 K": [-260, -361, -196, -62]}, "seebeck_coefficient_with_scattering_by_density_of_states_microvolt_per_K": {"300 K": [-381, -193, -55, -3], "600 K": [-469, -278, -104, -7], "900 K": [-382, -320, -142, -12]}, "seebeck_coefficient_by_axis_microvolt_per_K": {"a": {"300 K": [-435, -243, -87, -22], "600 K": [-512, -331, -151, -42], "900 K": [-193, -354, -197, -62]}, "c": {"300 K": [-434, -241, -86, -22], "600 K": [-522, -329, -149, -42], "900 K": [-394, -372, -195, -61]}}, "conductivity_over_relaxation_time_1e18_per_ohm_m_s": {"300 K": [0.094, 0.93, 8.7, 60], "600 K": [0.089, 0.87, 8.3, 59], "900 K": [0.28, 0.86, 7.8, 56]}, "conductivity_over_relaxation_time_by_axis_1e18_per_ohm_m_s": {"a": {"300 K": [0.087, 0.86, 8.1, 56], "600 K": [0.083, 0.81, 7.7, 55], "900 K": [0.28, 0.81, 7.2, 52]}, "c": {"300 K": [0.11, 1.1, 9.9, 68], "600 K": [0.1, 1.0, 9.4, 66], "900 K": [0.28, 0.97, 8.8, 63]}}, "undoped_seebeck_coefficient_microvolt_per_K": {"600 K": -249, "900 K": -183}, "undoped_seebeck_coefficient_with_scattering_by_density_of_states_microvolt_per_K": {"600 K": -506, "900 K": -373}, "undoped_seebeck_coefficient_by_axis_microvolt_per_K": {"a": {"600 K": -119, "900 K": -101}, "c": {"600 K": -561, "900 K": -363}}, "undoped_conductivity_over_relaxation_time_1e18_per_ohm_m_s": {"600 K": 0.015, "900 K": 0.25}, "undoped_conductivity_over_relaxation_time_by_axis_1e18_per_ohm_m_s": {"a": {"600 K": 0.016, "900 K": 0.26}, "c": {"600 K": 0.014, "900 K": 0.23}}, "undoped_carriers_of_each_sign_per_cm3": {"600 K": 1.2e+17, "900 K": 2.2e+18}, "fermi_level_above_the_conduction_band_bottom_eV": {"300 K": [-0.07, 0.0, 0.11, 0.46], "600 K": [-0.19, -0.07, 0.09, 0.45], "900 K": [-0.25, -0.15, 0.05, 0.43]}, "conductivity_mass_in_electron_masses": {"300 K": [0.3, 0.3, 0.32, 0.47], "600 K": [0.32, 0.32, 0.34, 0.48], "900 K": [0.35, 0.35, 0.36, 0.5]}, "seebeck_mass_in_electron_masses": {"300 K": [0.63, 0.64, 0.66, 0.72], "600 K": [0.65, 0.65, 0.66, 0.71], "900 K": [0.66, 0.66, 0.67, 0.7]}, "highest_power_factor_over_relaxation_time_1e10_W_per_m_K2_s": {"300 K": 7.1, "600 K": 19, "900 K": 32}, "doping_at_that_power_factor_per_cm3": {"300 K": 4e+19, "600 K": 1e+20, "900 K": 2e+20}, "seebeck_coefficient_at_that_power_factor_microvolt_per_K": {"300 K": -133, "600 K": -143, "900 K": -145}, "gap_of_these_bands_eV": 0.65}, "structure": {"cell": {"a": 4.24, "c": 20.675}, "sites": [["Nb", "3a", 0, 0, 0], ["Nb", "3a", 0, 0, 0.4889], ["Ru", "3a", 0, 0, 0.1217], ["Ru", "3a", 0, 0, 0.6185], ["Ru", "3a", 0, 0, 0.871], ["Si", "3a", 0, 0, 0.2504], ["Si", "3a", 0, 0, 0.7412]], "relaxed_in": "r²SCAN", "starting_structure": "a calculated one from the Open Quantum Materials Database"}, "ground_state": {"method": "r²SCAN", "program": "dft", "energy_above_hull_meV_per_atom": 45, "magnetic_order": "none"}, "notes_on_the_results": {"notes": ["The bands are r²SCAN's, corrected by a fit to HSE06's own levels at 46 k-points. Near the edges the fit misses a point that is left out of it by about 8 meV, on average.", "The bands have a gap of 0.65 eV, against a gap of 0.21 eV in r²SCAN with spin–orbit coupling.", "Within 0.3 eV of their bottom, the conduction bands have minima at the zone-boundary point k = (0, 0.5, 1) (3 valleys). Here k is in the reciprocal axes of the conventional cell. Valleys with a barrier of under 15 meV between them count as one.", "The undoped crystal's own electrons and holes change the coefficient by 10 μV/K or more up to 10¹⁸ per cm³ at 600 K and up to 10¹⁹ at 900 K, and the second set's often at heavier doping and lower temperature too. Those values hang on the gap, and on giving electrons and holes the same relaxation time.", "The undoped values hang on the gap, and the coefficient above all on the assumption that electrons and holes have the same relaxation time. At 300 K the gap is too wide for the sums to give them."]}, "run_times": {"this_property": ["r²SCAN+SOC single point with band energies, 3 runs (7 atoms, 196 k-points): from 10 s (bands at 48 k-points) to 12 s (bands at 132 k-points) on 16 vCPUs (AMD EPYC), summing to 33 s.", "r²SCAN+SOC single point with band energies, 3 runs (7 atoms, 196 k-points): from 12 s (bands at 6 k-points) to 25 s (bands at 8 k-points) on 4 vCPUs (Intel Xeon), summing to 51 s.", "Gaussian-process model of a hybrid's correction to the bands, 3 runs: 1 to 2 s each on 4 vCPUs (AMD EPYC), summing to 5 s.", "HSE06+SOC single point with band energies, 2 runs (7 atoms, 49 k-points, light settings): 65 s (bands at 21 k-points) and 65 s (bands at 17 k-points) on 16 vCPUs (AMD EPYC).", "BoltzTraP2, band interpolation and Boltzmann transport (7 atoms, 12 bands, 266 irreducible k-points): 6 s on 4 vCPUs (AMD EPYC).", "BoltzTraP2, band interpolation and search for valleys (7 atoms, 12 bands, 266 irreducible k-points): 5 s on 4 vCPUs (AMD EPYC).", "Together these used 48 vCPU-minutes."]}}